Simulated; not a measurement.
{"formula": "CuZnSeS", "space_group": "R3m", "property": "Bader charges", "method": {"name": "r²SCAN, with Bader's analysis of the density", "program": "our DFT code", "known_error": "In our tests on over 100 crystals, our DFT code's and VASP's mean charges of an element differed by 0.01 e in the median, and by about 0.3 e at most, in perchlorates, where our DFT code's match a calculation with all the electrons."}, "notes": ["A Bader charge is not an oxidation state: in a salt it's usually smaller, and in an alloy it also counts how the atoms share the space.", "Our own script averages the atoms' charges, and gives any maximum of the density on a bond between two like atoms of a non-metal or metalloid to those atoms.", "Electrons between the atoms, as in an electride, count as an atom's unless the density has a maximum there."], "structure": {"cell": {"a": 3.815, "c": 18.866}, "sites": [["Cu", "3a", 0, 0, 0], ["Zn", "3a", 0, 0, 0.487], ["Se", "3a", 0, 0, 0.8715], ["S", "3a", 0, 0, 0.3651]], "relaxed_in": "r²SCAN", "starting_structure": "a calculated one from the Alexandria database"}, "values": {"mean_charges_e": {"Cu": 0.63, "Zn": 0.83, "Se": -0.71, "S": -0.75}, "mean_basin_volumes_Å3": {"Cu": 13.8, "Zn": 13.5, "Se": 27.8, "S": 24.2}}, "ground_state": {"method": "r²SCAN", "program": "our DFT code", "energy_above_hull_meV_per_atom": 82, "magnetic_order": "none"}, "run_times": {"this_property": ["Our DFT code, r²SCAN single point with Bader charges (4 atoms, 2,916 k-points): 56 s on 4 vCPUs (Intel Xeon)."]}}